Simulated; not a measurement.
{"formula": "Zn2MnWO6", "space_group": "P2_1/c", "property": "effective masses", "method": {"name": "r²SCAN+U without spin–orbit coupling or phonons, as the bare bands' conductivity masses, averaged over each edge's carriers at 300 K", "program": "The DFT code and BoltzTraP2 26.3.1"}, "notes": ["A carrier's mass is the harmonic mean over directions.", "The distance to the next band is the least at one k-point, among the states within 0.1 eV of the edge.", "Spin–orbit coupling on its heavy atoms can change the masses markedly.", "The moments are held in their order, which a real crystal may have lost at 300 K. Another order, even of nearly the same energy, can halve or double a heavy mass.", "These masses can depend strongly on the U, and with the same U two codes differed by a quarter in one of our tests. Real carriers in such a crystal may hop as small polarons, which are left out.", "The remaining notes are on the crystal's structure and ground state.", "In our tests on oxides of divalent Mn or Ni, the gap in r²SCAN with a U was mostly too narrow, by up to 1.8 eV.", "With spin–orbit coupling a gap in r²SCAN+U is usually too narrow, so it needn't be nearer the real one than the gap without.", "r²SCAN+U can choose the wrong magnetic order, or give one to a crystal that really has none."], "caution": "Some of these results are doubtful; see the notes after them.", "structure": {"cell": {"a": 5.244, "b": 5.235, "c": 9.324, "beta": 122.7}, "sites": [["Zn", "4e", 0.2231, 0.0249, 0.7384], ["Mn", "2a", 0, 0, 0], ["W", "2d", 0.5, 0, 0.5], ["O", "4e", 0.1541, 0.1044, 0.2729], ["O", "4e", 0.234, 0.6607, 0.0524], ["O", "4e", 0.4469, 0.191, 0.0881]], "relaxed_in": "r²SCAN+U (U = 1.7 eV on Mn and 3 eV on W)", "starting_structure": "a calculated one from the Alexandria database"}, "values": {"electron_mass_mₑ": 2.0, "electron_masses_by_direction_mₑ": {"at 7° from a": 1.4, "at 7° from the normal to the ab plane": 2.3, "along b": 2.7}, "electron_density_of_states_mass_mₑ": 2.5, "effective_density_of_conduction_states_at_300_K_per_cm3": 9.8e+19, "distance_to_the_next_conduction_band_of_its_spin_eV": 0.0, "hole_mass_mₑ": 4.7, "hole_masses_by_direction_mₑ": {"along b": 1.9, "at 17° from the normal to the bc plane": 16, "at 17° from c": 23}, "hole_density_of_states_mass_mₑ": 7.9, "effective_density_of_valence_states_at_300_K_per_cm3": 5.6e+20, "distance_to_the_next_valence_band_of_its_spin_eV": 0.0}, "ground_state": {"method": "r²SCAN+U", "program": "dft", "energy_above_hull_meV_per_atom": 101, "magnetic_order": "antiferromagnetic"}, "notes_on_the_results": {"notes": ["Two bands of one spin meet at the valence top, to within 5 meV.", "The magnetic cell is twice as large as the crystal's primitive cell. That folds the bands, so the next band can be the same one, brought from another wavevector.", "The remaining notes are on the crystal's structure and ground state.", "Another structure of this formula, one from the Materials Project in space group R3, lies 32 meV per atom below the crystal.", "The ground state's band edges weren't searched for again with spin–orbit coupling, so its gap with that may be too wide."], "on_the_method": {"known_error": "We have no test on magnets or on bands as narrow as its holes', whose masses depend strongly on the functional and the U, and whose real carriers often hop as small polarons."}}, "run_times": {"this_property": ["r²SCAN+U single point with band energies, 5 runs (40 atoms, 96 k-points, spin-polarised): from 1.7 min (bands at 39 k-points) to 5.3 min (bands at 320 k-points) on 16 vCPUs, summing to 18 min.", "BoltzTraP2, band interpolation and Boltzmann transport (40 atoms, 14 bands, 531 irreducible k-points): 6 s on 4 vCPUs (AMD EPYC).", "Together these used 4.8 vCPU-hours."]}}